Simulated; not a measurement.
{"formula": "Y2Zn6In", "space_group": "P-3m1", "property": "relaxed structure and formation energy", "method": {"name": "r²SCAN", "program": "dft", "known_error": "On alloys and other crystals with few anions or none in our tests, it missed measured formation enthalpies by 0.05 eV per atom and volumes by 1.5% on average. Its competing phases and elements may have used any of our builds. Put on one zero, their energies agreed within 0.13 meV per atom in nine of ten, but about one magnetic run in fifty ended in another state."}, "notes": ["A learned potential took the relaxation's first steps, and DFT finished it. No distortion of lower symmetry was looked for, except any that an order of spins or orbitals brings, so the crystal may be unstable against one.", "The hull is built from a list of measured and predicted phases of these elements, in the same method. Most of those were relaxed by a learned potential and then loosely by DFT, which in a few left the potential's cell as it was.", "In our tests the cohesive energies of 22 transition metals missed by 0.4 eV per atom on average, and a compound carries its elements' errors in proportion.", "The states at the Fermi level are averaged over about 0.1 eV.", "The formation energy is relative to hcp Y (ferromagnetic in r²SCAN, unlike the real metal; the moments lower that metal by about 40 meV per Y atom), hcp Zn and tetragonal In.", "Our list of phases has no other structure of this formula, so none was compared."], "caution": "Some of these results are doubtful; see the notes after them.", "values": {"formation_energy_eV_per_atom": -0.348, "energy_above_hull_meV_per_atom": 79, "cohesive_energy_eV_per_atom": 2.51, "band_gap_eV": 0.0, "states_at_fermi_level_per_eV_per_atom": 0.6, "unenhanced_sommerfeld_coefficient_mJ_per_K2_per_mol_of_atoms": 1.41, "density_g_per_cm3": 6.79, "volume_Å3_per_atom": 18.62, "magnetic_order": "none", "list_of_orders": [{"order": "parallel spins", "energy_meV_per_magnetic_atom": -8.1}, {"order": "no moments", "energy_meV_per_magnetic_atom": 0}], "dimensions_of_bonding": 3, "is_polar": false, "nearest_neighbours_Å": {"Zn–Zn": 2.54, "Zn–In": 2.74, "Y–Zn": 3.11}, "neighbours": {"Y": "12 Zn (6 at 3.11, 3 at 3.27 and 3 at 3.28 Å), 3 In at 3.44 Å and 3 Y at 3.76 Å", "Zn": "6 Zn (2 at 2.54, 2 at 2.59 and 2 at 3.17 Å), 1 In at 2.74 Å and 4 Y (2 at 3.11, 1 at 3.27 and 1 at 3.28 Å)", "In": "6 Zn at 2.74 Å and 6 Y at 3.44 Å [icosahedron]"}, "lowest_mixture_of_other_formulas": [{"formula": "YZn5", "space_group": "P6/mmm", "share_of_atoms": 0.667, "formation_energy_eV_per_atom": -0.345, "structure_is_from": "the Materials Project"}, {"formula": "YZnIn", "space_group": "P6_3mc", "share_of_atoms": 0.333, "formation_energy_eV_per_atom": -0.593, "structure_is_by_analogy": true}], "energy_above_that_mixture_meV_per_atom": 79}, "structure": {"cell": {"a": 5.761, "c": 5.831}, "sites": [["Y", "2d", "1/3", "2/3", 0.1509], ["Zn", "6i", 0.1836, 0.8164, 0.6512], ["In", "1a", 0, 0, 0]], "relaxed_in": "r²SCAN", "before_relaxation": {"source": "a calculated one from the Alexandria database", "space_group": "P-3m1", "cell": {"a": 5.82, "c": 5.889}, "sites": [["Y", "2d", "1/3", "2/3", 0.1474], ["Zn", "6i", 0.1831, 0.8169, 0.6526], ["In", "1a", 0, 0, 0]]}}, "notes_on_the_results": {"notes": ["This is the lowest state found from eight collinear starts. The list's distances and energies, per Y, are from rougher runs with fewer k-points, on the structure relaxed from parallel spins. With the two compared states relaxed and with the full k-points, the lowest of them loses its moments."]}, "run_times": {"relaxation_and_ground_state": ["The learned potential PET-MAD, first guess at the structure, which DFT may not use (9 atoms): 16 s on 4 vCPUs (AMD EPYC).", "r²SCAN single point, 8 runs (9 atoms): from 6 s (180 k-points, light settings) to 34 s (180 k-points, spin-polarised, light settings) on 4 vCPUs (AMD EPYC), summing to 1.8 min.", "r²SCAN single point, 8 runs (spin-polarised): from 6 s (18 atoms, 108 k-points, light settings) to 23 s (9 atoms, 675 k-points) on 16 vCPUs (AMD EPYC), summing to 2.2 min.", "r²SCAN relaxation (9 atoms, 336 k-points, 5 steps): 8 s on 16 vCPUs (AMD EPYC).", "r²SCAN single point with band energies (9 atoms, 336 k-points, bands at 189 k-points): 10 s on 16 vCPUs (AMD EPYC).", "Together these used 49 vCPU-minutes."]}}